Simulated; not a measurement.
{"formula": "HfMoAg", "space_group": "P4/nmm", "property": "optical response and colour of a metal", "method": {"name": "r²SCAN", "program": "dft", "known_error": "In our tests on 21 metals, its reflectance near 633 nm missed the measured one by 4 percentage points in the median, but by 19 to 28 in copper, TiN and AuAl₂, and in an earlier test by 38 in VN."}, "notes": ["The spectrum is that of independent particles, without local fields or spin–orbit coupling. The free electrons' damping isn't calculated, but taken as 0.1 eV. The transitions between bands are smeared by 0.1 eV, and their lifetimes, which would smooth peaks and dips, are left out.", "A reflectance is a flat surface's at normal incidence, and the colour is that of its mirror reflection in daylight. They and ε are means over polarisations. The film is free-standing and has that mean ε, and the sunlight is AM1.5G. The sphere is far smaller than the wavelength, and a value for a range is a mean over photon energy.", "r²SCAN puts the filled d bands of Ag too high, so any transitions from them begin too low, in a true metal by some tenths of an eV.", "The lowest plasmon is taken as the first energy at which ε₁ rises through zero with an ε₂ under 2, or under 5 if that zero is sharp. The strongest peak of energy loss can lie far higher. Over 8 eV ε₁ often grazes zero, so the plasmon can be many eV wide, and another zero could have counted. Its energy hasn't been tested against measurement."], "structure": {"origin_choice": 2, "cell": {"a": 3.309, "c": 9.772}, "sites": [["Hf", "2c", 0.25, 0.25, 0.2468], ["Mo", "2c", 0.25, 0.25, 0.9238], ["Ag", "2c", 0.25, 0.25, 0.5795]], "relaxed_in": "r²SCAN", "starting_structure": "a calculated one from the Alexandria database"}, "values": {"unscreened_plasma_energy_of_free_electrons_eV": 4.4, "least_unscreened_plasma_energy_over_polarisations_eV": 3.9, "polarisation_of_plasmon_and_onset": "across c", "lowest_plasmon_eV": 12.05, "interband_onset_eV": null, "reflectance_percent": {"450 nm": 57, "550 nm": 56, "633 nm": 55, "650 nm": 54}, "permittivity_at_633_nm": {"ε1": 12, "ε2": 27}, "interband_ε2": {"0.5 eV": 21, "0.75 eV": 19, "1 eV": 25, "1.25 eV": 26, "1.5 eV": 22, "2 eV": 27, "3 eV": 20, "5 eV": 8.3}, "colour_CIELAB": {"L*": 80, "a*": -2, "b*": -1, "C*": 2}, "sunlight_absorbed_by_an_opaque_piece_percent": 44, "daylight_through_a_10_nm_film_percent": 14, "width_of_hyperbolic_range_eV": 0.0, "absorption_of_a_small_sphere_in_water_um2_per_um3": {"400 to 700 nm": 9.7, "700 to 1350 nm": 4.3}, "mean_interband_ε2_from_800_to_2500_nm": 22}, "ground_state": {"method": "r²SCAN", "program": "dft", "energy_above_hull_meV_per_atom": 35, "magnetic_order": "none"}, "notes_on_the_results": {"notes": ["The free electrons' plasma energy is 4.40 eV (4.6 across c and 3.9 along c). The plasmon is given for light polarised across c, where the crystal conducts best. That polarisation's ε₁ first rises through zero at 0.81 eV, but with an ε₂ of 22 that is too damped to count as a plasmon. The lowest zero that is sharp, or has little loss, is the plasmon at 12.05 eV.", "Up to 8 eV, the mean ε₂ of the transitions between bands has local peaks of 26 at 1.2 eV and 30 at 2.4 eV. For light polarised across c, the ε₂ of the transitions between bands is already over 1 at 0.3 eV, the lowest energy that is looked at, so no onset is given. A clear window, in which it stays under 1 just above the plasmon, is looked for only where the plasmon lies under 5 eV.", "At 633 nm, depending on the polarisation, it reflects 55% across c and 53% along c, a contrast of 2 points.", "The absorption of a small sphere of it in water has no strong, clear peak between 0.5 and 5 eV, but rises to 64 μm² per μm³ by 5 eV. The sphere's plasmon needs ε₁ near −3.5 and a small ε₂.", "From 2.95 eV to 3.41 eV, ε₁ is negative for one polarisation and positive for another, and that is the widest of several such stretches. But to count as hyperbolic it has to be larger in size than ε₂ in both, and no such range is 0.05 eV wide. Within that stretch it comes nearest at 3.28 eV, where ε is 1.1 + 19i across c and −1.5 + 21i along c."]}, "run_times": {"this_property": ["r²SCAN single point with independent-particle optics (6 atoms, 588 k-points, 147-point k-mesh for the optics, 112 bands, k·p interpolation between the k-points): 39 s on 4 vCPUs (AMD EPYC)."]}}